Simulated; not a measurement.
{"formula": "Ag3InGa3", "space_group": "P6_3/mmc", "property": "electric field gradients and quadrupole couplings", "method": {"name": "r²SCAN", "program": "dft", "known_error": "In our tests on 74 crystals, 83 quadrupole couplings of various elements lay typically 10% from the measured ones, and within 25% four times in five, though small ones can be far off."}, "notes": ["The gradients are for atoms at rest. Vzz is the tensor's principal value of largest size. A coupling is the size of eQVzz/h, for the isotope's tabulated quadrupole moment Q (Stone, IAEA, INDC(NDS)-0833, 2021).", "Spin–orbit coupling is left out, which can move the gradients at and beside In. In our tests it moved some heavy elements' by next to nothing, and Bi's in Bi₂Se₃ by over half."], "caution": "Some of these results are doubtful; see the notes after them.", "structure": {"cell": {"a": 8.111, "c": 4.82}, "sites": [["Ag", "6h", 0.548, 0.096, 0.25], ["In", "2c", "1/3", "2/3", 0.25], ["Ga", "6h", 0.887, 0.774, 0.25]], "relaxed_in": "r²SCAN", "starting_structure": "a calculated one from the Alexandria database"}, "values": {"sites": {"Ag": {"Vzz_1e21_V_per_m2": 1.21, "asymmetry": 0.92}, "In": {"Vzz_1e21_V_per_m2": -8.12, "asymmetry": 0.0, "isotope": "115In", "quadrupole_coupling_size_MHz": 152, "highest_NQR_line_MHz": 25.3}, "Ga": {"Vzz_1e21_V_per_m2": -3.91, "asymmetry": 0.52, "Vzz_axis": "at right angles to c", "isotope": "69Ga", "quadrupole_coupling_size_MHz": 16.1, "highest_NQR_line_MHz": 8.43}}}, "ground_state": {"method": "r²SCAN", "program": "dft", "energy_above_hull_meV_per_atom": 114, "magnetic_order": "none"}, "notes_on_the_results": {"notes": ["At Ga, a coarser mesh of k-points changes the gradient by 12%.", "By Löwdin's projections, Ga's p orbital along the axis of Vzz holds 0.73 electrons, and the two across it 0.63 each on average. These counts move charge from anions to cations, so they compare only between sites with like neighbours, and to about 0.03 electron. In our tests an imbalance of under 0.2 electron followed the gradient poorly.", "At Ag and In, a coarser mesh of k-points may change the gradient by up to a quarter, or by 0.04 × 10²¹ V/m² where it is small.", "Where the asymmetry is near 1, Vzz's sign and axis say little."]}, "run_times": {"this_property": ["r²SCAN single point with electric field gradients (14 atoms, 832 k-points): 12 s on 16 vCPUs (Intel Xeon).", "r²SCAN single point with electric field gradients (14 atoms, 360 k-points): 51 s on 4 vCPUs (Intel Xeon).", "r²SCAN single point (14 atoms, 396 k-points): 88 s on 4 vCPUs (Intel Xeon).", "Together these used 12 vCPU-minutes."]}}